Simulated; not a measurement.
{"formula": "C34H28CoN4O10", "space_group": "P-1", "property": "magnetic ground state among collinear orders", "method": {"name": "r²SCAN+rVV10", "program": "dft", "known_error": "On insulators without a U in our tests, it told rightly whether a magnet has a net moment or is an antiferromagnet in 124 of 135, missed measured ordered moments by 0.4 μB on average, and gave an order to 9 of 22 that really have none. Its competing phases and elements may have used any of our builds. Put on one zero, their energies agreed within 0.13 meV per atom in nine of ten, but about one magnetic run in fifty ended in another state."}, "notes": ["The moments are spins alone, and a site's is that within a sphere whose radius is about 0.4 of its atom's shortest bond.", "A label such as O2 counts that element's sites, in the structure's order.", "Without a U, the gap in r²SCAN+rVV10 of a compound with moments on an open d shell can be several times too narrow."], "caution": "Some of these results are doubtful; see the notes after them.", "values": {"magnetic_order": "ferromagnetic", "kind_of_order_is_decided_in_this_method": false, "net_moment_μB_per_formula_unit": 3.0, "magnetisation_T": 0.049, "site_moments_μB": {"Co": 2.59, "O2": 0.03}, "list_of_orders": [{"order": "spins opposed in all of the Co–Co pairs at 8.82 Å, none at 9.65 Å and all at 9.93 Å", "energy_meV_per_magnetic_atom": -0.1}, {"order": "spins opposed in none of the Co–Co pairs at 8.82 Å, all at 9.65 Å and none at 9.93 Å", "energy_meV_per_magnetic_atom": -0.1}, {"order": "spins opposed in none of the Co–Co pairs at 8.82 Å, none at 9.65 Å and all at 9.93 Å", "energy_meV_per_magnetic_atom": -0.1}, {"order": "spins opposed in all of the Co–Co pairs at 8.82 Å, all at 9.65 Å and none at 9.93 Å", "energy_meV_per_magnetic_atom": -0.1}, {"order": "parallel spins", "energy_meV_per_magnetic_atom": 0}]}, "structure": {"cell": {"a": 8.815, "b": 9.651, "c": 9.927, "alpha": 93.26, "beta": 115.22, "gamma": 106.4}, "sites": [["N", "2i", 0.0229, 0.152, 0.172], ["N", "2i", 0.3712, 0.8988, 0.6505], ["H", "2i", 0.0105, 0.3159, 0.0474], ["H", "2i", 0.0187, 0.4956, 0.2399], ["H", "2i", 0.0357, 0.0024, 0.3126], ["H", "2i", 0.0521, 0.4031, 0.6187], ["H", "2i", 0.0597, 0.1729, 0.5244], ["H", "2i", 0.135, 0.8553, 0.1849], ["H", "2i", 0.2811, 0.908, 0.1268], ["H", "2i", 0.2381, 0.5435, 0.001], ["H", "2i", 0.2921, 0.958, 0.441], ["H", "2i", 0.3549, 0.7571, 0.3288], ["H", "2i", 0.3535, -0.0045, 0.6955], ["H", "2i", 0.4749, 0.5658, 0.3578], ["H", "2i", 0.4554, 0.8338, 0.8568], ["H", "2i", 0.4759, 0.3738, 0.2362], ["Co", "1a", 0, 0, 0], ["C", "2i", 0.0203, 0.2882, 0.1545], ["C", "2i", 0.0242, 0.3879, 0.2619], ["C", "2i", 0.0238, 0.4396, 0.5116], ["C", "2i", 0.0329, 0.3469, 0.3975], ["C", "2i", 0.0366, 0.1139, 0.3033], ["C", "2i", 0.0455, 0.2076, 0.4189], ["C", "2i", 0.1663, 0.2612, 0.8932], ["C", "2i", 0.3417, 0.8802, 0.5058], ["C", "2i", 0.3367, 0.3848, 0.9371], ["C", "2i", 0.3529, 0.5244, -0.0005], ["C", "2i", 0.3778, 0.7689, 0.4457], ["C", "2i", 0.4441, 0.6726, 0.536], ["C", "2i", 0.4346, 0.8093, 0.7412], ["C", "2i", 0.4808, 0.5566, 0.4685], ["C", "2i", 0.4709, 0.6947, 0.6867], ["C", "2i", 0.4755, 0.2127, 0.8654], ["C", "2i", 0.485, 0.3596, 0.9361], ["O", "2i", 0.0212, 0.2753, 0.8032], ["O", "2i", 0.183, 0.1557, 0.9609], ["O", "2i", 0.2082, 0.9429, 0.1645], ["O", "2i", 0.3378, 0.1425, 0.7424], ["O", "2i", 0.3916, 0.8266, 0.0671]], "relaxed_in": "r²SCAN+rVV10", "starting_structure": "a measured one from the Crystallography Open Database"}, "ground_state": {"method": "r²SCAN+rVV10", "program": "dft", "energy_above_hull_meV_per_atom": 194}, "notes_on_the_results": {"notes": ["By their coarse meshes of k-points, the list's energies can be several meV off.", "Its volume ends 5% smaller than in the measured structure from which it began. The calculation leaves out thermal and zero-point expansion.", "The magnetic order is undecided, since the lowest states are too close to rank with confidence. One of them has opposed spins and no net moment, and the values are for another. The spins lie 8.8 Å or more apart and hardly couple, so they would be paramagnetic at all but the lowest temperatures.", "No state is clearly lower than this one, of those found from nine collinear starts. The list's distances and energies, per Co, are from rougher runs with fewer k-points, on the structure relaxed from parallel spins. With the full k-points, and relaxed only where that promised a gain, the best other state lies 0.2 meV per Co lower. That is so slight that parallel spins are shown by convention. The list leaves out further states, from 0.0 up.", "Other spin states of Co were relaxed from the one that is given, of a net 3 μB per Co, with any net moment held. They kept its symmetry, so another distortion could lower them. The state of 1 μB lies 82 meV per Co higher."]}}